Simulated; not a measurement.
{"material": "Pd2B", "structure_type": "space group Pnnm", "space_group": "Pnnm (58)", "method": "Plane-wave PAW DFT, on a perfect, fully ordered crystal. r²SCAN, PBEsol and RPBE each relaxed it at 0 K within its space group, and searched its primitive cell for a lower electronic or magnetic state. Each keeps its own lattice. The main method is r²SCAN, whose lattice and moments any further method takes, with no such search. Spin–orbit coupling is left out unless it's named. Each film or square line is a flawless single crystal at 295 K, with the bulk's bands, and with walls that are assumed to scatter every electron diffusely. Grain boundaries, liners, surface states and confinement are left out, so the narrowest widths only show that model's limit. It's solved in the relaxation-time approximation, in which each state takes the transport time of the nearest patch of the Fermi surface in the bulk's full Boltzmann solution for scattering by phonons. A mean is over 192 evenly spread orientations, as for long grains in series.", "lab_check": "This model passed its lab check on elemental metals' films. With diffuse faces the main method differed from 16 measured rises in resistivity of thin single-crystal films, of 6 elemental metals and nearly all from one laboratory, by 39% on average (12 too low), where our limit for passing is 50%, and gave about half of the one magnet's. It differed from 12 less certain values by a factor of 1.5 on average. An earlier study of this model missed a stricter limit on more films. Lines are unchecked. No compound has a firm check.", "conventional_cell_by_method": {"r²SCAN": {"a_A": 4.7089, "b_A": 5.1364, "c_A": 3.1474}, "PBEsol": {"a_A": 4.7021, "b_A": 5.08, "c_A": 3.1165}, "RPBE": {"a_A": 4.8155, "b_A": 5.1801, "c_A": 3.1785}}, "primitive_cell_in_r²SCAN": {"vectors_A": [[4.7089, 0.0, 0.0], [0.0, 5.1364, 0.0], [0.0, 0.0, 3.1474]], "fractional_sites": [["Pd", 0.2552, 0.3437, 0.0], ["Pd", 0.7448, 0.6563, 0.0], ["Pd", 0.2448, 0.8437, 0.5], ["Pd", 0.7552, 0.1563, 0.5], ["B", 0.0, 0.0, 0.0], ["B", 0.5, 0.5, 0.5]]}, "largest_difference_from_a_fuller_solution_on_the_Cartesian_axes_at_5_to_20_nm_percent": {"r²SCAN": 3.5, "PBEsol": 3.4, "RPBE": 3.0, "r²SCAN with spin–orbit coupling": 3.4}, "widths_nm": [2, 3, 4, 5, 7, 10, 15, 20, 30, 50], "mean_resistivity_uohm_cm": {"r²SCAN": {"bulk": 13.5, "film": [47.4, 37.2, 31.7, 28.3, 24.3, 21.1, 18.5, 17.2, 15.9, 14.9], "line": [89.9, 64.7, 52.0, 44.3, 35.4, 28.7, 23.4, 20.8, 18.2, 16.2]}, "PBEsol": {"bulk": 13.3, "film": [47.1, 36.9, 31.5, 28.1, 24.0, 20.8, 18.2, 16.9, 15.6, 14.6], "line": [89.8, 64.5, 51.8, 44.0, 35.1, 28.4, 23.2, 20.5, 17.9, 16.0]}, "RPBE": {"bulk": 14.1, "film": [47.5, 37.4, 32.1, 28.7, 24.7, 21.5, 19.0, 17.7, 16.4, 15.4], "line": [89.4, 64.5, 51.9, 44.3, 35.6, 28.9, 23.8, 21.2, 18.7, 16.7]}, "r²SCAN with spin–orbit coupling": {"bulk": 13.7, "film": [47.5, 37.4, 31.9, 28.5, 24.5, 21.3, 18.7, 17.4, 16.1, 15.1], "line": [90.1, 64.9, 52.2, 44.5, 35.6, 28.9, 23.6, 21.0, 18.4, 16.4]}}, "least_and_most_of_the_orientations_tried_in_r²SCAN_uohm_cm": {"film": {"5 nm": [13.9, 65.6], "10 nm": [10.9, 43.9], "20 nm": [9.36, 32.5]}, "line": {"5 nm": [22.6, 85.7], "10 nm": [15.6, 53.5], "20 nm": [11.9, 37.4]}}, "by_top_face_in_r²SCAN_uohm_cm": {"(001), with the current along [100]": {"film": {"5 nm": 16.9, "10 nm": 13.3, "20 nm": 11.5}, "line": {"5 nm": 38.6, "10 nm": 23.6, "20 nm": 16.2}}, "(001), with the current at right angles to [100]": {"film": {"5 nm": 13.9, "10 nm": 10.9, "20 nm": 9.36}, "line": {"5 nm": 23.9, "10 nm": 16.0, "20 nm": 11.9}}, "(100), with the current along [001]": {"film": {"5 nm": 39.9, "10 nm": 32.0, "20 nm": 27.5}, "line": {"5 nm": 84.7, "10 nm": 52.9, "20 nm": 37.0}}, "(100), with the current at right angles to [001]": {"film": {"5 nm": 16.5, "10 nm": 12.6, "20 nm": 10.3}, "line": {"5 nm": 23.9, "10 nm": 16.0, "20 nm": 11.9}}, "(010), with the current along [001]": {"film": {"5 nm": 65.6, "10 nm": 43.9, "20 nm": 32.5}, "line": {"5 nm": 84.7, "10 nm": 52.9, "20 nm": 37.0}}, "(010), with the current at right angles to [001]": {"film": {"5 nm": 31.9, "10 nm": 20.6, "20 nm": 14.8}, "line": {"5 nm": 38.6, "10 nm": 23.6, "20 nm": 16.2}}, "(110), with the current along [001]": {"film": {"5 nm": 52.4, "10 nm": 37.5, "20 nm": 29.8}, "line": {"5 nm": 85.7, "10 nm": 53.5, "20 nm": 37.4}}, "(110), with the current at right angles to [001]": {"film": {"5 nm": 16.6, "10 nm": 12.7, "20 nm": 10.7}, "line": {"5 nm": 22.6, "10 nm": 15.7, "20 nm": 12.1}}, "(101), with the current along [010]": {"film": {"5 nm": 16.0, "10 nm": 12.0, "20 nm": 9.87}, "line": {"5 nm": 24.1, "10 nm": 16.1, "20 nm": 12.0}}, "(101), with the current at right angles to [010]": {"film": {"5 nm": 30.3, "10 nm": 22.0, "20 nm": 17.7}, "line": {"5 nm": 56.5, "10 nm": 34.5, "20 nm": 23.6}}, "(011), with the current along [100]": {"film": {"5 nm": 20.5, "10 nm": 15.2, "20 nm": 12.4}, "line": {"5 nm": 38.8, "10 nm": 23.8, "20 nm": 16.4}}, "(011), with the current at right angles to [100]": {"film": {"5 nm": 20.3, "10 nm": 16.2, "20 nm": 14.0}, "line": {"5 nm": 31.5, "10 nm": 22.1, "20 nm": 17.0}}, "(111), with the current along [10-1]": {"film": {"5 nm": 28.5, "10 nm": 21.6, "20 nm": 17.7}, "line": {"5 nm": 56.2, "10 nm": 34.3, "20 nm": 23.4}}, "(111), with the current at right angles to [10-1]": {"film": {"5 nm": 17.4, "10 nm": 13.9, "20 nm": 11.9}, "line": {"5 nm": 28.2, "10 nm": 19.3, "20 nm": 14.7}}}, "mean_resistivity_of_a_10_nm_line": {"range_across_methods_as_percent_of_their_mean": 1.9, "over_copper's_in_the_same_functional": {"r²SCAN": 3.53, "PBEsol": 3.54, "RPBE": 3.33, "r²SCAN with spin–orbit coupling": 3.55}}, "mean_resistivity_of_a_5_nm_line": {"range_across_methods_as_percent_of_their_mean": 1.0, "over_copper's_in_the_same_functional": {"r²SCAN": 3.05, "PBEsol": 3.07, "RPBE": 2.87, "r²SCAN with spin–orbit coupling": 3.06}}, "run_times": ["r²SCAN relaxation of the crystal, with a search for lower electronic states, in the DFT code (6 atoms): 80 s on 32 vCPUs (Intel Xeon).", "PBEsol relaxation of the crystal, with a search for lower electronic states, in the DFT code (6 atoms): 34 s on 32 vCPUs (AMD EPYC).", "RPBE relaxation of the crystal, with a search for lower electronic states, in the DFT code (6 atoms): 88 s on 32 vCPUs (AMD EPYC 9755).", "r²SCAN phonons and phonon-limited resistivity, in the DFT code (6 atoms): 73 s on one H100.", "PBEsol phonons and phonon-limited resistivity, in the DFT code (6 atoms): 1,133 s on 32 vCPUs (AMD EPYC 9755).", "RPBE phonons and phonon-limited resistivity, in the DFT code (6 atoms): 895 s on 32 vCPUs (AMD EPYC 9755).", "r²SCAN with spin–orbit coupling phonons and phonon-limited resistivity, in the DFT code (6 atoms): 9,145 s on 32 vCPUs (Intel Xeon)."]}